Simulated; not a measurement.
{"formula": "C16H10N4O8Zn2", "space_group": "P2_1/c", "property": "surface energy and band edges", "of": {"face": "(1 0 0)", "termination": "O, with O at 0.14 Å and C at 0.50 Å beneath it as cut"}, "method": {"name": "r²SCAN+rVV10 on a slab", "program": "dft"}, "notes": ["The cut breaks 5.4 Zn–O (2.10 Å) bonds per nm², for the two new faces together.", "The slab is bare and stoichiometric. A learned potential (PET-OMat) chose its cut and starting positions, from which r²SCAN+rVV10 relaxed it.", "The remaining notes are on the crystal's structure and ground state.", "The gap in r²SCAN+rVV10 is typically 20 to 30% too narrow, by our tests."], "caution": "Some of these results are doubtful; see the notes after them.", "values": {"surface_energy_J_per_m2": null, "ionisation_energy_eV": null, "electron_affinity_eV": null}, "structure": {"cell": {"a": 11.819, "b": 8.272, "c": 8.983, "beta": 102.09}, "sites": [["Zn", "4e", 0.1228, 0.0537, 0.1276], ["C", "4e", 0.0661, 0.192, 0.8243], ["C", "4e", 0.17, 0.213, 0.4169], ["C", "4e", 0.197, 0.7092, 0.0703], ["C", "4e", 0.3141, 0.6728, 0.7557], ["C", "4e", 0.3427, 0.6663, 0.2655], ["C", "4e", 0.4244, 0.5802, 0.3808], ["C", "4e", 0.4248, 0.0888, 0.8904], ["C", "4e", 0.5014, 0.6671, 0.4922], ["O", "4e", 0.0224, 0.2409, 0.6947], ["O", "4e", 0.0344, 0.0719, 0.893], ["O", "4e", 0.2033, 0.0936, 0.3523], ["O", "4e", 0.2127, 0.2425, 0.0504], ["N", "4e", 0.2228, 0.6477, 0.6357], ["N", "4e", 0.2673, 0.5946, 0.1455], ["H", "4e", 0.1298, 0.6864, -0.029], ["H", "4e", 0.2641, 0.0242, 0.6154], ["H", "4e", 0.35, 0.5753, 0.8294], ["H", "4e", 0.3664, 0.1606, 0.8065], ["H", "4e", 0.5034, 0.7021, -0.0132]], "relaxed_in": "r²SCAN+rVV10", "starting_structure": "a measured one from the Crystallography Open Database", "slab": {"atoms": 80, "thickness_A": 11.6, "surface_cell": {"a": 8.27, "b": 8.98, "gamma": 90.0}}}, "ground_state": {"method": "r²SCAN+rVV10", "program": "dft", "energy_above_hull_meV_per_atom": 170, "magnetic_order": "none"}, "notes_on_the_results": {"notes": ["More than 3.5 Å below the face, neighbouring atoms move 0.5 Å against each other as the slab relaxes, so it may no longer be a piece of this crystal. So its figures are unreliable, and none is given as a value.", "The remaining notes are on the crystal's structure and ground state.", "Its volume ends 7% smaller and its cell's a ends 9% shorter than in the measured structure from which it began."], "on_the_method": {"known_error": "None applies, since it gives no value."}}, "run_times": {"this_property": ["The learned potential PET-OMat, first guess at the structure, which DFT may not use (80 atoms): 22 s on 4 vCPUs (Intel Xeon).", "The learned potential PET-OMat, screening and relaxations of candidate slabs, 6 runs: from 10 s (at most 128 atoms) to 16 min (at most 200 atoms, 5 faces) on 16 vCPUs (AMD EPYC), summing to 36 min.", "r²SCAN+rVV10 relaxation in a fixed cell, 5 runs (4 k-points, cell with vacuum): from 42 s (80 atoms, 16 steps) to 6.4 min (240 atoms, 27 steps) on 16 vCPUs (AMD EPYC), summing to 16 min.", "r²SCAN+rVV10 single point, 10 runs: from 9 s (80 atoms, 18 k-points) to 96 s (240 atoms, 6 k-points, cell with vacuum) on 16 vCPUs (AMD EPYC), summing to 6.7 min.", "r²SCAN+rVV10 single point with band energies, 4 runs: from 7 s (80 atoms, 12 k-points, bands at 1 k-point) to 3.9 min (240 atoms, 6 k-points, bands at 17 k-points, cell with vacuum) on 16 vCPUs (AMD EPYC), summing to 7.0 min.", "HSE06 single point with band energies (80 atoms, 12 k-points, bands at 1 k-point): 61 s on 32 vCPUs (Intel Xeon).", "HSE06 single point (160 atoms, 2 k-points, cell with vacuum): 89 s on 16 vCPUs (AMD EPYC).", "Together these used 18 vCPU-hours.", "These runs were for 3 cuts of its faces together."]}}